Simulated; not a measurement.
{"material": "amorphous Si₇₃Y₂₇ oxynitride with 48% N", "family": "silicate glasses and oxynitrides", "design": {"base": "Si", "second": "Y", "second_percent": 27, "third": null, "third_percent": 0, "fourth": null, "fourth_percent": 0, "nitrogen": 48}, "nominal_atomic_percent": {"N": 28.83, "O": 31.23, "Si": 29.15, "Y": 10.78}, "method": "One cell of this glass, which learned potentials quenched from the melt and DFT then relaxed. One cell's values scatter about the glass's. Springs kept the hot anions from pairing. So fast a quench leaves more disorder than a real glass has, and the composition may really crystallise or unmix. VASP then calculated the cells in r²SCAN+rVV10 at one k-point, without spin. A cell counts as relaxed if no force is over 0.15 eV/Å. A learned potential proposes how the ions follow a strain or a field, and directions in which it slides are pinned. That can leave one cell's modulus a fifth too high. The moduli are Voigt's averages, an upper bound. Neighbours are counted within 1.32 times the cation's usual distance to its three nearest anions, and their means are over the cations. The mean bond length averages each kind of bond's median. The formation energy is from the elements' crystals and molecules, whose runs had their own cutoff and k-meshes, with no correction. The electrons' responses are plain r²SCAN's. The spectrum is of independent electrons on a finer mesh, with the empty bands raised by HSE06's shift. Tauc's line is fitted where α is 30,000 to 200,000 per cm, and no gap is given where it ends well below the cells' lowest transitions. The index is at 633 nm, from ε∞ in a finite field, with that spectrum's dispersion.", "check_against_measurements": {"summary": "Against measurements on dense films and bulk glasses of oxides and oxynitrides, this method's mean error, and its root-mean-square error in a change, were: density 1% low and 5% (45 cases); Young's modulus 18% low and 21% (29 cases); index 1% high and 3% (34 cases); dielectric constant κ 3% low and 37% (76 cases); Tauc gap 13% low and 23% (31 cases, and 1 with no value). Over amorphous materials of all sorts, they were 1% high and 2% for 50 bond lengths, and 1% high and 13% for 53 coordination numbers. No formation energy or thermal conductivity was compared.", "properties": {"density": {"bar": "met", "least_change_taken_as_resolved": "12%"}, "Young's modulus": {"bar": "missed, with an error in a change of 21% (23% among films), against a bar of 11% and 64% for predicting no change", "least_change_taken_as_resolved": "26%"}, "refractive index": {"bar": "missed, with an error in a change of 4.1% among films, against a bar of 3.5% and 19% for predicting no change", "least_change_taken_as_resolved": "7%"}, "dielectric constant κ": {"bar": "missed, with an error in a change of 37% (45% among films), against a bar of 15% and 90% for predicting no change", "least_change_taken_as_resolved": "57%"}, "Tauc gap": {"bar": "missed, with an error in a change of 23%, against a bar of 9% and 39% for predicting no change", "least_change_taken_as_resolved": "26%"}, "mean bond length": {"bar": "missed, with an error in a change of 2.7% among films, against a bar of 2% and 22% for predicting no change", "least_change_taken_as_resolved": "4%"}, "mean coordination number": {"bar": "missed, with an error in a change of 13% (15% among films), against a bar of 10% and 69% for predicting no change", "least_change_taken_as_resolved": "17%"}}}, "atoms_in_the_cell": {"N": 29, "O": 31, "Si": 29, "Y": 11}, "density_g_per_cm3": 3.473, "youngs_modulus_gpa": 131.325, "mean_coordination": 4.5, "mean_bond_length_angstrom": 1.925, "formation_energy_ev_per_atom": -2.263, "bulk_modulus_gpa": 95.11, "shear_modulus_gpa": 51.708, "failures": [], "structure_from_the_learned_potential": {"cubic_cell_side_angstrom": 10.891, "positions_angstrom": {"N": [[1.047, 2.961, 5.317], [5.019, 5.582, 9.914], [7.77, 6.779, 8.71], [5.711, 8.257, 9.809], [2.125, 6.451, 6.805], [3.793, 1.627, 7.242], [10.861, 5.826, 5.417], [0.443, 0.004, 1.759], [1.102, 0.849, 7.118], [8.532, 4.089, 1.445], [7.06, 3.839, 9.714], [5.549, 0.223, 3.903], [2.881, 10.257, 8.428], [9.969, 6.13, 10.804], [4.47, 1.329, 1.45], [8.995, 4.08, 4.413], [2.736, 3.487, 0.873], [9.295, 4.578, 7.493], [9.827, 8.693, 1.283], [3.076, 7.624, 9.352], [6.147, 10.172, 1.261], [1.323, 8.854, 10.755], [1.467, 4.805, 3.289], [9.564, 1.611, 5.737], [3.49, 3.072, 3.49], [3.344, 4.265, 5.936], [6.935, 0.636, 6.272], [3.911, 9.5, 2.961], [9.801, 6.199, 2.775]], "O": [[9.244, 10.255, 3.599], [0.459, 8.595, 6.096], [10.578, 6.855, 7.878], [1.909, 6.121, 1.009], [8.359, 1.023, 10.565], [7.049, 5.45, 3.215], [7.782, 7.163, 1.304], [9.044, 10.864, 7.976], [5.69, 0.083, 9.665], [8.157, 9.328, 9.812], [4.482, 2.999, 9.79], [4.743, 6.67, 7.478], [2.094, 4.451, 9.24], [8.439, 6.4, 6.117], [10.434, 10.711, 10.215], [6.767, 8.955, 7.508], [4.326, 9.368, 5.795], [9.686, 3.507, 9.909], [8.155, 2.252, 7.962], [0.265, 3.911, 0.978], [2.113, 1.896, 9.511], [10.006, 1.802, 3.073], [3.765, 9.634, 0.105], [0.737, 0.297, 4.552], [5.313, 3.843, 1.736], [4.627, 6.343, 5.04], [7.499, 2.011, 3.883], [5.363, 3.966, 7.535], [1.242, 7.494, 3.541], [5.52, 2.702, 5.339], [6.317, 8.553, 4.216]], "Si": [[2.85, 3.258, 10.074], [2.233, 3.673, 4.381], [4.975, 9.525, 4.295], [8.921, 10.727, 9.58], [3.661, 6.004, 6.335], [10.574, 0.16, 3.257], [8.585, 4.959, 2.937], [8.421, 1.043, 6.913], [0.39, 6.139, 3.7], [9.751, 4.549, 0.345], [9.438, 7.089, 1.217], [4.881, 10.837, 2.291], [0.619, 7.077, 6.455], [7.205, 8.308, 8.963], [1.664, 4.622, 1.582], [8.459, 3.579, 8.763], [9.361, 5.033, 5.751], [9.001, 6.289, 7.809], [0.415, 1.476, 5.751], [0.05, 9.697, 0.584], [4.601, 7.018, 9.19], [6.381, 1.306, 4.859], [3.95, 2.835, 1.901], [2.697, 9.209, 9.766], [2.439, 1.0, 8.139], [5.497, 4.191, 9.144], [9.029, 2.367, 4.293], [4.424, 3.006, 6.577], [5.388, 9.709, 10.698]], "Y": [[5.209, 10.625, 7.547], [10.291, 1.739, 0.722], [7.784, 9.14, 2.478], [1.194, 6.614, 9.847], [6.641, 5.399, 0.657], [1.265, 4.258, 7.138], [6.408, 7.402, 6.054], [5.254, 4.453, 3.946], [6.263, 1.748, 0.1], [2.059, 9.894, 6.092], [2.39, 8.253, 1.895]]}}, "structure_relaxed_by_dft": {"cubic_cell_side_angstrom": 10.882, "positions_angstrom": {"N": [[1.052, 2.965, 5.316], [5.008, 5.576, 9.915], [7.771, 6.762, 8.736], [5.711, 8.25, 9.813], [2.127, 6.46, 6.792], [3.788, 1.63, 7.241], [10.836, 5.825, 5.407], [0.482, 10.88, 1.757], [1.084, 0.866, 7.136], [8.542, 4.074, 1.434], [7.054, 3.827, 9.703], [5.472, 0.243, 3.908], [2.89, 10.248, 8.4], [9.967, 6.126, 10.779], [4.437, 1.316, 1.427], [8.977, 4.065, 4.402], [2.746, 3.508, 0.877], [9.277, 4.557, 7.481], [9.861, 8.678, 1.294], [3.08, 7.623, 9.334], [6.14, 10.161, 1.274], [1.309, 8.853, 10.698], [1.471, 4.805, 3.288], [9.548, 1.604, 5.727], [3.501, 3.064, 3.493], [3.339, 4.267, 5.926], [6.928, 0.603, 6.243], [3.909, 9.461, 2.946], [9.8, 6.198, 2.77]], "O": [[9.241, 10.254, 3.584], [0.422, 8.6, 6.126], [10.581, 6.805, 7.874], [1.897, 6.147, 1.018], [8.348, 1.036, 10.572], [7.051, 5.455, 3.199], [7.789, 7.165, 1.287], [9.03, 10.859, 7.977], [5.704, 0.091, 9.656], [8.158, 9.321, 9.829], [4.48, 2.995, 9.783], [4.748, 6.661, 7.474], [2.094, 4.434, 9.218], [8.416, 6.392, 6.119], [10.422, 10.728, 10.215], [6.78, 8.947, 7.52], [4.328, 9.335, 5.799], [9.684, 3.481, 9.889], [8.113, 2.243, 7.94], [0.281, 3.913, 0.957], [2.118, 1.872, 9.533], [10.009, 1.799, 3.062], [3.763, 9.635, 0.096], [0.745, 0.295, 4.558], [5.331, 3.811, 1.73], [4.632, 6.34, 5.031], [7.482, 1.986, 3.856], [5.353, 3.972, 7.528], [1.249, 7.495, 3.584], [5.524, 2.697, 5.344], [6.324, 8.572, 4.209]], "Si": [[2.849, 3.246, 10.077], [2.246, 3.675, 4.38], [4.957, 9.516, 4.289], [8.907, 10.726, 9.583], [3.662, 6.003, 6.327], [10.586, 0.156, 3.249], [8.587, 4.953, 2.922], [8.403, 1.03, 6.896], [0.392, 6.133, 3.702], [9.748, 4.546, 0.327], [9.452, 7.083, 1.207], [4.852, 10.822, 2.281], [0.614, 7.071, 6.444], [7.21, 8.295, 8.977], [1.67, 4.637, 1.583], [8.447, 3.561, 8.748], [9.341, 5.024, 5.74], [8.986, 6.272, 7.81], [0.412, 1.482, 5.755], [0.061, 9.697, 0.569], [4.599, 7.014, 9.186], [6.361, 1.296, 4.847], [3.947, 2.825, 1.905], [2.7, 9.206, 9.745], [2.436, 1.002, 8.137], [5.49, 4.189, 9.138], [9.013, 2.354, 4.279], [4.413, 3.009, 6.572], [5.391, 9.705, 10.694]], "Y": [[5.212, 10.607, 7.552], [10.292, 1.759, 0.723], [7.791, 9.117, 2.475], [1.205, 6.611, 9.824], [6.639, 5.405, 0.654], [1.228, 4.26, 7.138], [6.401, 7.425, 6.042], [5.274, 4.448, 3.939], [6.252, 1.766, 0.115], [2.047, 9.869, 6.094], [2.31, 8.315, 1.911]]}}, "run_times": ["melt and quench on the learned potential PET-MAD-S 1.6 (with VASP's single points, to correct its pressure), 6 runs (98 to 100 atoms): 6,427 to 7,202 s each on 4 vCPUs (AMD EPYC).", "r²SCAN+rVV10 relaxation in VASP, 6 runs (98 to 100 atoms): 234 to 618 s each on 16 vCPUs (AMD EPYC, Intel Xeon).", "r²SCAN response to a field in VASP, 4 runs (98 to 100 atoms): 892 to 2,011 s each on 16 vCPUs (AMD EPYC).", "r²SCAN+rVV10 force constants in VASP, 4 runs (98 to 100 atoms): 367 to 812 s each on 16 vCPUs (AMD EPYC, Intel Xeon).", "r²SCAN+rVV10 elastic constants in VASP, 6 runs (98 to 100 atoms): 617 to 1,165 s each on 16 vCPUs (AMD EPYC, Intel Xeon).", "HSE06 levels in VASP, 4 runs (98 to 100 atoms): 120 to 214 s each on 16 vCPUs (AMD EPYC, Intel Xeon).", "r²SCAN optical spectrum in VASP, 4 runs (98 to 100 atoms): 397 to 592 s each on 16 vCPUs (AMD EPYC)."]}